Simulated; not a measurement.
{"formula": "K4Si23", "space_group": "Pm-3n", "property": "relaxed structure and ground state", "method": {"name": "HSEsol", "program": "dft", "in_general": "The crystal is relaxed with density functional theory in a plane-wave PAW code, using HSEsol, a hybrid of PBEsol with a quarter of exact exchange at short range, with spin. DFT starts from a learned potential's guess (PET-MAD or PET-OMat) where that lies near the starting structure, and from the starting structure too where the guess goes far. A few collinear magnetic orders are tried wherever a moment survives, and the relaxation keeps the starting symmetry unless such an order lowers it. All this is at 0 K, for perfectly ordered crystals, without zero-point energy, spin–orbit coupling, a Hubbard U or long-range dispersion forces. Here r²SCAN relaxes each crystal first and searches its magnetic orders. HSEsol then relaxes it again on a coarser k-mesh, and its energy is corrected to the usual mesh by the change that r²SCAN shows between the two. In HSE06, where we tested it, that leaves an error of about 2 meV per atom in an insulator, and up to 20 in a metal. Where both functionals give a crystal no moments and a gap of over 0.15 eV, and r²SCAN shows that the coarser mesh displaces its structure, that is corrected in the same way.", "caveats": ["HSEsol keeps HSE06's screening length, which HSE06's authors chose partly by its agreement with 13 solids' measured band gaps."]}, "notes": ["HSEsol began from r²SCAN's result, and ran on a coarser k-mesh. Its energy is corrected to the usual mesh by the change that r²SCAN shows between the two, which in a metal leaves it uncertain by 5 to 20 meV per atom."], "structure": {"cell": {"a": 10.227}, "sites": [["K", "2a", 0, 0, 0], ["K", "6c", 0.25, 0, 0.5], ["Si", "6d", 0.25, 0.5, 0], ["Si", "16i", 0.1848, 0.1848, 0.1848], ["Si", "24k", 0, 0.1182, 0.3068]], "relaxed_in": "HSEsol", "starting_structure": "a calculated one from the Materials Project", "before_relaxation": {"space_group": "Pm-3n", "cell": {"a": 10.285}, "sites": [["K", "2a", 0, 0, 0], ["K", "6c", 0.25, 0, 0.5], ["Si", "6d", 0.25, 0.5, 0], ["Si", "16i", 0.185, 0.185, 0.185], ["Si", "24k", 0, 0.1184, 0.3066]]}}, "values": {"volume_Å3_per_atom": 19.81, "density_g_per_cm3": 2.49, "formation_energy_eV_per_atom": -0.011, "band_gap_eV": 0.0, "magnetic_order": "none"}, "notes_on_the_results": {"notes": ["Relaxed K₄Si₂₃: space group Pm-3n, 54 atoms in the primitive cell, 19.81 Å³ per atom, 2.49 g/cm³", "Neighbours: K1 has 20 Si (8 at 3.27 and 12 at 3.36 Å). K2 has 24 Si at 3.45 to 3.95 Å. Si1 has 4 Si at 2.39 Å and 4 K at 3.62 Å. Si2 has 4 Si (1 at 2.31 and 3 at 2.36 Å) and 4 K (1 at 3.27 and 3 at 3.80 Å) [12 more Si at 3.78 to 3.84 Å]. Si3 has 4 Si (2 at 2.36, 1 at 2.39 and 1 at 2.42 Å) and 4 K (1 at 3.36, 2 at 3.45 and 1 at 3.95 Å) [10 more Si at 3.80 to 3.88 Å].", "Formation energy: −0.011 eV per atom, from bcc K (space group Im-3m) and Si (space group Fd-3m).", "Magnetism: no moments.", "r²SCAN had relaxed the crystal to 20.20 Å³ per atom.", "Band gap (HSEsol): none, so it is a metal."]}, "run_times": {"this_calculation": ["The learned potential PET-MAD, first guess at the structure, which DFT may not use (54 atoms): 16 s on 4 vCPUs (Intel Xeon).", "r²SCAN single point, 4 runs (54 atoms): from 10 s (3×3×3 k-mesh) to 21 s (5×5×5 k-mesh) on 16 vCPUs, summing to 58 s.", "r²SCAN relaxation (54 atoms, 54 k-points, 4 steps): 15 s on 16 vCPUs (AMD EPYC).", "HSEsol relaxation (54 atoms, 3×3×3 k-mesh, 4 steps): 5.7 min on 32 vCPUs (AMD EPYC).", "Together these used 3.4 vCPU-hours."]}}